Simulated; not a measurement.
{"film": "amorphous InGaZnO₄ of low density (4.75 g/cm³)", "defect": "one N in place of an O", "series": "N atoms in place of O in amorphous InGaZnO₄ of low density (4.75 g/cm³), from site to site", "method": "Plane-wave PAW DFT in our DFT code, at the one k-point (¼, ¼, ¼) and at the film's own fixed lattice. r²SCAN found the structures, with the middle of a smooth cutoff at 330 eV in the searches and then at 540 eV. HSE06, DD-PBE0 and HISS are single points at those structures, at 510 eV. DD-PBE0 has 1/ε∞ = 0.337 of exact exchange, by the film's calculated ε∞, and HISS is a double range-separated hybrid. An even number of electrons was relaxed without spin, and then tested for a lower magnetic state in r²SCAN, but not in the hybrids. \"HSE06, relaxed\" is no single point, but has each structure converged again in HSE06. At each charge DFT relaxed starting structures about the site. Where a first round of those gave a form of the wanted sort, with an even number of electrons, a learned potential proposed more. The lowest form of that sort was taken, which needn't be the lowest in the cell. Where hops were searched, it then settled, step by step, into any lower minimum that it reaches with its charge kept, either over less than 0.2 eV or, if that minimum is no hop away, by a way no higher than its lowest hop. The film wasn't annealed about it. At −1 it's the ion N³⁻ at the chosen O's site, or within 2.5 Å of it. At 0 that N has one hole, and at +1 it's bonded to a neighbouring O, wherever the two then lie. A lone N with two holes, or one that is bonded to several O, wasn't searched. A single hole counts as trapped if two atoms have at least 0.45 of its spin in r²SCAN, by Hirshfeld's moments. r²SCAN tends to spread a hole, and to distort the film too little about it. It may find none where a hybrid would, and the hybrids' single points may bind one too weakly. That, or a missed form, would make the correlation energy U too low. A formation energy has the Fermi level at the same method's conduction edge, counts N from ½N₂ and O from ½O₂ at rest, and has Kumagai and Oba's correction for a charge's images. A level (q/q′) is the Fermi level at which those charges' lowest forms tie. Unless they say otherwise, levels are counted from the same method's conduction edge in the perfect cell, with its atoms at rest, so a positive one is in the band. The valence edge is that cell's highest filled level, and a level under it means that the holes would rather be in the band. Two charges' forms may lie at different places, and what is calculated from both then includes the energy of that move. The edges are from a 2×2×2 mesh through Γ. Electrons that spread over more than a quarter of the atoms are the band's, and give no value. Atoms' charges and spins, lengths and harmonic wavenumbers are r²SCAN's, the last with all but the defect's own atoms held. A free energy adds the ideal gases, those atoms' modes and an O₂'s spin states, less the chosen O's three modes for each O of the film that those atoms include or replace, and no other change in the film's vibrations or edges. To see whether the glass itself had relaxed, each of r²SCAN's forms was undone and relaxed, which can miss a gain. A form one hop away wasn't, and may include one. It's the end of a hop that was recorded, and others may end lower. In, Ga and Zn count as bonded to O, F or N within 2.65, 2.35 and 2.5 Å, and to Cl within 0.35 more. Two anions are bonded within 2.1 Å, or 2.3 with Cl. A metal's count of O leaves out an added O₂. Its bond to O is broken or made if it passes that length by 0.15 Å on both sides. Coordinates are in Å from the middle of the defect's anions, or from the O that has most of a lone hole, as are a form's distances to the chosen site and to other forms. The film's change leaves out any atom that is added or taken out, with its bonds.", "film's_making": "The film is modelled by 8 cubic, periodic and stoichiometric cells of 168 atoms, with no surface and no hydrogen of their own. A learned potential cooled each from a melt, at 10 K/ps from 1,900 to 700 K, in a swollen box that it then released, which left it less dense, with wider voids. r²SCAN relaxed the cells to zero pressure, though a cube keeps a shear stress of about 1 GPa, and aged them: it put a vacancy (neutral, and +2) or a proton at each O, or a hydride beside each metal atom, relaxed, undid that and relaxed again, and kept any form that was over 0.04 eV lower with no O–O or metal–metal bond. A wider search can still find lower ones. A sputtered or ALD film isn't made so, and its structure may differ.", "known_errors": "At 30 sites of ten such defects in three compositions, r²SCAN's search was repeated with up to twice the starts and other random shakes. Of their 55 forms, 51 kept their energy within 0.05 eV. The other four differed by 0.3 to 0.5 eV (20 to 35% of r²SCAN's mean gap), two each way, so a search can miss a lower form. In cells four times as large, relaxed again in r²SCAN at the lower cutoff and with no new search, 55 formation energies moved by 0.13 eV, and 39 levels by 0.12 (root mean squares; both about 9% of that gap). Those of charged added O, of two holes and of two trapped electrons moved by up to 0.5. At the same structures, 16 r²SCAN levels differed in VASP by 0.04 eV, and 47 formation energies by 0.08 (root mean squares; 3 and 6% of that gap). From each method's conduction edge, 27 two-electron levels of added O, and of N, F or Cl in an O's place, lay on average 0.60 eV higher in r²SCAN than in the RPA with G₀W₀'s edge, and 0.42 higher in HSE06 (20 and 14% of G₀W₀'s gap). DD-PBE0's and HISS's differed from the RPA's by 2 and 4% of it (root mean squares).", "lab_check": "No energy or level of this defect in an amorphous film was compared with a measurement, so those and their trends with composition are unchecked. In crystals, the enthalpies of making Zn₃N₂, GaN and InN from their metals' oxides and N₂, with O₂ given off, were compared with measured ones, at 298 K and with r²SCAN's harmonic modes. HSE06's were 8% too low (0.39 eV for each N; a root mean square), which misses our bar of 0.2 eV, DD-PBE0's 8%, r²SCAN's 6% and HISS's 3%. HSE06's changes between metals were off by 22% of the measured changes, within our bar of 50%. In crystalline ZnO, the (0/−1) level's depth under the conduction edge was compared with a measured optical threshold. HSE06's was 45% too shallow (0.95 eV), which misses our bar of 0.3 eV, r²SCAN's 72%, DD-PBE0's 30% and HISS's 27%, though a threshold can overstate a level's depth. There HSE06 puts most of the neutral form's hole on N, as is observed. The level's change between oxides is unchecked. HSE06's gap of amorphous InGaZnO₄ is 21% under measured ones, and DD-PBE0's and HISS's are 8 to 9% over.", "cell": {"atoms": "In24 Ga24 Zn24 O96", "side_Å": 13.91, "film's_density_g/cm³": 4.75}, "site": "cell 2, site 127 (InGa2), an O that was chosen at random, apart from its cell's others", "that_O_in_the_perfect_film": {"its_metals_(and_how_many_O_each_has)": "Ga at 1.86 Å (4 O), Ga at 1.89 Å (4 O), In at 2.23 Å (5 O)", "Bader_charge_e": -1.32, "electron's_potential_energy_over_the_mean_at_O_eV": -0.29, "atoms_within_3.5_Å_of_it_xyz": "O 0.00 0.00 0.00; Ga -0.01 1.86 0.09; Ga 1.61 -0.87 -0.45; In -1.26 -1.12 -1.46; O 0.69 -2.08 -1.49; O -1.04 2.13 1.55; O 2.29 0.38 -1.64; O -0.28 2.55 -1.62; O -2.47 -1.89 0.05; Zn -1.75 -1.88 1.79; O 1.74 2.61 0.47; O 2.60 -1.70 0.85; Zn -0.67 0.99 3.04; O -2.04 0.28 -2.76"}, "cell's_gap_eV": {"r²SCAN": 1.58, "HSE06": 2.71, "DD-PBE0": 4.26, "HISS": 3.59, "HSE06, relaxed": 2.72}, "calculated_static_permittivity_in_the_correction": 8.0, "charges": [{"charge": "+1", "starting_structures": "51, of which 1 shared their charge with a band, or had no bond to hold it", "it_is": "N bonded to an O", "bonds": ["O–N at 1.494 Å"], "its_anions": [{"atom": "O", "its_metals_(and_how_many_O_each_has)": "Ga at 1.85 Å (4 O), Zn at 2.03 Å (4 O)", "Bader_charge_e": -0.9}, {"atom": "N", "its_metals_(and_how_many_O_each_has)": "Ga at 1.96 Å (3 O), Zn at 2.02 Å (2 O), In at 2.27 Å (4 O)", "Bader_charge_e": -0.88}], "from_the_chosen_site_Å": 0.97, "film's_change": {"furthest_move": "O by 1.22 Å", "move_over_0.5_Å": "7 O, 1 In, 2 Ga and 2 Zn", "bonds_broken": "2 In–O, 1 Ga–O and 3 Zn–O", "bonds_made": "2 In–O, 1 Ga–O and 1 Zn–O"}, "atoms_within_3.5_Å_xyz": "O -0.19 0.66 0.29; N 0.19 -0.66 -0.29; Zn -0.95 -1.80 0.91; Ga 0.43 2.24 -0.44; Zn -0.09 0.65 2.31; Ga 1.95 -1.29 -0.88; In -0.84 -1.59 -2.09; O -0.98 -1.06 2.67; O 1.86 0.71 2.54; O -1.98 -2.51 -0.54; O 0.25 2.31 -2.28; O 2.30 2.33 -0.18; O 1.08 -2.61 -1.85; O 2.61 -0.14 -2.19", "its_own_atoms'_wavenumbers_cm⁻¹": [854, 618, 551, 429, 386, 261], "formation_energy_eV": {"r²SCAN": 5.27, "HSE06": 5.37, "DD-PBE0": 6.12, "HISS": 5.97, "HSE06, relaxed": 5.38}, "of_which_the_images'_correction_in_r²SCAN_eV": 0.16, "to_add_for_a_free_energy_eV": {"against": "1 bar of N₂ and 0.2 bar of O₂"}}, {"charge": "0", "starting_structures": "8, of which 1 shared their charge with a band, or had no bond to hold it and 5 spread the hole over many atoms", "its_anions": [{"atom": "N", "its_metals_(and_how_many_O_each_has)": "Ga at 1.90 Å (3 O), Ga at 1.93 Å (3 O), In at 2.23 Å (4 O)", "Bader_charge_e": -1.18, "spin": 0.78}], "atoms_with_at_least_0.1_of_the_hole's_spin": [{"atom": "N", "its_metals_(and_how_many_O_each_has)": "Ga at 1.90 Å (3 O), Ga at 1.93 Å (3 O), In at 2.23 Å (4 O)", "Bader_charge_e": -1.18, "spin": 0.78, "is_the_defect's_own_atom": true}], "from_the_chosen_site_Å": 0.11, "film's_change": {"furthest_move": "Ga by 0.10 Å"}, "atoms_within_3.5_Å_xyz": "N 0.00 0.00 0.00; Ga -0.05 1.89 0.19; Ga 1.62 -1.00 -0.32; In -1.28 -1.19 -1.38; O 0.72 -2.17 -1.43; O 2.26 0.29 -1.52; O -1.07 2.09 1.67; O -0.30 2.53 -1.54; O 1.72 2.62 0.57; O -2.50 -1.97 0.15; Zn -1.80 -1.98 1.90; O 2.62 -1.81 0.96; Zn -0.70 0.94 3.15; O -2.07 0.22 -2.69; Zn 2.62 2.07 -1.02", "formation_energy_eV": {"r²SCAN": 4.62, "HSE06": 4.7, "DD-PBE0": 4.72, "HISS": 4.79, "HSE06, relaxed": 4.7}}, {"charge": "−1", "starting_structures": "22", "it_is": "a nitride ion", "its_anions": [{"atom": "N", "its_metals_(and_how_many_O_each_has)": "Ga at 1.89 Å (3 O), Ga at 1.91 Å (3 O), Zn at 1.99 Å (2 O), In at 2.22 Å (4 O)", "Bader_charge_e": -1.6}], "from_the_chosen_site_Å": 0.21, "film's_change": {"furthest_move": "Zn by 1.00 Å", "move_over_0.5_Å": "1 Zn and 1 O", "bonds_broken": "1 Zn–O", "bonds_made": "1 Zn–O"}, "atoms_within_3.5_Å_xyz": "N 0.00 0.00 0.00; Ga 0.05 1.89 0.03; Ga 1.66 -0.79 -0.52; Zn -1.20 -0.93 1.28; In -1.09 -1.00 -1.66; O 0.92 -2.00 -1.72; O -2.29 -1.76 -0.08; O -0.95 2.28 1.51; O 2.37 0.46 -1.72; O -0.17 2.64 -1.70; O 2.75 -1.61 0.73; O 1.81 2.73 0.39; Zn -0.55 1.22 3.07; O -1.32 -0.55 3.15; Zn 2.33 -0.46 2.53", "its_own_atoms'_wavenumbers_cm⁻¹": [700, 620, 417], "highest_filled_Kohn–Sham_level,_where_it's_over_the_valence_edge_and_lies_at_the_defect,_from_the_conduction_edge_eV": {"DD-PBE0": -3.86, "HISS": -3.18}, "formation_energy_eV": {"r²SCAN": 3.66, "HSE06": 3.44, "DD-PBE0": 2.87, "HISS": 3.31, "HSE06, relaxed": 3.4}, "of_which_the_images'_correction_in_r²SCAN_eV": 0.16, "to_add_for_a_free_energy_eV": {"against": "1 bar of N₂ and 0.2 bar of O₂"}}], "between_the_charges'_forms_in_r²SCAN_Å": {"+1 and 0": 1.0, "+1 and −1": 0.9, "0 and −1": 0.3}, "levels_from_the_conduction_edge_eV": {"(+1/−1)": {"r²SCAN": -0.8, "HSE06": -0.96, "DD-PBE0": -1.62, "HISS": -1.33, "HSE06, relaxed": -0.99}, "(+1/0)": {"r²SCAN": -0.65, "HSE06": -0.66, "DD-PBE0": -1.4, "HISS": -1.18, "HSE06, relaxed": -0.69}, "(0/−1)": {"r²SCAN": -0.96, "HSE06": -1.26, "DD-PBE0": -1.85, "HISS": -1.49, "HSE06, relaxed": -1.29}}, "those_levels_over_the_valence_edge_eV": {"(+1/−1)": {"r²SCAN": 0.78, "HSE06": 1.75, "DD-PBE0": 2.63, "HISS": 2.26, "HSE06, relaxed": 1.73}, "(+1/0)": {"r²SCAN": 0.93, "HSE06": 2.04, "DD-PBE0": 2.86, "HISS": 2.42, "HSE06, relaxed": 2.03}, "(0/−1)": {"r²SCAN": 0.63, "HSE06": 1.45, "DD-PBE0": 2.41, "HISS": 2.11, "HSE06, relaxed": 1.43}}, "correlation_energy_U,_the_second_electron's_level_less_the_first's_eV": {"r²SCAN": -0.3, "HSE06": -0.6, "DD-PBE0": -0.45, "HISS": -0.31, "HSE06, relaxed": -0.61}, "stablest_of_these_charges_at_the_conduction_edge,_before_any_hop": {"r²SCAN": "−1", "HSE06": "−1", "DD-PBE0": "−1", "HISS": "−1", "HSE06, relaxed": "−1"}, "those_methods_agree_on_it": true, "formation_energy_of_this_site's_bare_vacancy,_before_any_settling_elsewhere,_by_charge_eV": {"+2": {"r²SCAN": 4.13, "HSE06": 4.32, "DD-PBE0": 5.57, "HISS": 5.13, "HSE06, relaxed": 4.37}, "0": {"r²SCAN": 4.0, "HSE06": 3.83, "DD-PBE0": 3.96, "HISS": 4.23, "HSE06, relaxed": 3.83}}, "energy_of_filling_it_from_½N₂,_with_electrons_at_the_conduction_edge_eV": {"from charge 0 to −1": {"r²SCAN": -0.34, "HSE06": -0.39, "DD-PBE0": -1.09, "HISS": -0.92, "HSE06, relaxed": -0.42}, "from charge +2 to −1": {"r²SCAN": -0.47, "HSE06": -0.88, "DD-PBE0": -2.7, "HISS": -1.83, "HSE06, relaxed": -0.97}}, "notes": ["At charge +1, the film doesn't go back once the defect is undone, but in r²SCAN stays 0.16 eV over where it began."], "note_on_the_runs": "A run of rough relaxations has up to four, with the time of all and the steps of the longest.", "run_times": ["rough r²SCAN relaxations of a search, in our DFT code, 44 runs (168 atoms): 79 to 4,057 s each on 4 vCPUs (AMD EPYC, Intel Xeon).", "relaxations with a learned potential, and not DFT, 2 runs (168 atoms): 3 to 6 s each on one shared H100.", "r²SCAN relaxation and single point, in our DFT code, 4 runs (168 atoms): 241 to 789 s each on 8 vCPUs (AMD EPYC, Intel Xeon).", "single points in HSE06, DD-PBE0, HISS, with the search for lower states, in our DFT code, 3 runs (168 atoms): 44 to 182 s each on one H100.", "HSE06 relaxation and single point, in our DFT code, 3 runs (168 atoms): 24 to 96 s each on one H100.", "r²SCAN force constants by finite differences, in our DFT code, 3 runs (168 atoms): 276 to 696 s each on 8 vCPUs (AMD EPYC, Intel Xeon).", "the molecule N₂ in each method, with its modes, in our DFT code (2 atoms): 230 s on 8 vCPUs (AMD EPYC).", "the molecule O₂ in each method, in our DFT code (2 atoms): 75 s on one H200.", "rough r²SCAN relaxations of a search, in our DFT code (168 atoms): 14 s on one H200.", "r²SCAN relaxation and single point, in our DFT code (168 atoms): 16 s on one H200.", "single points in HSE06, DD-PBE0, HISS, with the search for lower states, in our DFT code (168 atoms): 40 s on one H200.", "HSE06 relaxation and single point, in our DFT code (168 atoms): 22 s on one H200.", "single points in r²SCAN, HSE06, DD-PBE0, HISS, with the search for lower states, in our DFT code (168 atoms): 138 s on one H200.", "single points in HSE06, with the search for lower states, in our DFT code (168 atoms): 42 s on one H200."]}